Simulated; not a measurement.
{"formula": "Cs2UO4", "space_group": "I4/mmm", "property": "Seebeck coefficient against doping and temperature", "of": {"carriers": "electrons"}, "method": {"name": "Boltzmann equation at a constant relaxation time, on r²SCAN's bands with spin–orbit coupling", "program": "The DFT code and BoltzTraP2 26.3.1", "known_error": "In our only tests with gaps over 1 eV in r²SCAN, on three oxides and TiCoSb, whose gaps reach 2.2 eV, it fell short of all 14 measured coefficients, typically by a third."}, "notes": ["BoltzTraP2 interpolated the bands from 74 k-points that symmetry leaves distinct, and misses further points near the edges by about 1 meV.", "Each mass is that of one parabolic band with as many electrons and the same conductivity or Seebeck coefficient.", "While one sign of carrier conducts, the coefficient depends on how the relaxation time changes with energy, and not on its length. The second set of values has scattering in proportion to the density of states, which in doped crystals missed measurements by more, nearly always falling short, and sometimes had the wrong sign.", "Doping only moves the Fermi level in the static crystal's bands, which is crude at 10²¹ per cm³. Phonon drag and polarons are left out, and whether the crystal can be so doped or so heated isn't calculated.", "The remaining notes are on the crystal's structure and ground state.", "Where empty 5f levels set the gap, that in r²SCAN can be far narrower than a hybrid functional's, and we haven't tested it against measurement.", "With spin–orbit coupling a gap in r²SCAN is usually too narrow, so it needn't be nearer the real one than the gap without."], "caution": "Some of these results are doubtful; see the notes after them.", "values": {"net_doping_per_cm3": [1e+18, 1e+19, 1e+20, 1e+21], "seebeck_coefficient_microvolt_per_K": {"300 K": [-729, -531, -334, -151], "600 K": [-822, -624, -426, -234], "900 K": [-822, -671, -473, -278]}, "seebeck_coefficient_with_scattering_by_density_of_states_microvolt_per_K": {"300 K": [-688, -490, -292, -108], "600 K": [-856, -658, -462, -287], "900 K": [-747, -742, -546, -355]}, "seebeck_coefficient_by_axis_microvolt_per_K": {"a": {"300 K": [-729, -531, -334, -151], "600 K": [-822, -624, -426, -234], "900 K": [-832, -671, -473, -278]}, "c": {"300 K": [-781, -583, -383, -172], "600 K": [-797, -598, -400, -195], "900 K": [784, -532, -410, -206]}}, "conductivity_over_relaxation_time_1e18_per_ohm_m_s": {"300 K": [0.003, 0.03, 0.29, 2.4], "600 K": [0.0019, 0.019, 0.19, 1.8], "900 K": [0.0016, 0.016, 0.16, 1.5]}, "conductivity_over_relaxation_time_by_axis_1e18_per_ohm_m_s": {"a": {"300 K": [0.0044, 0.044, 0.44, 3.7], "600 K": [0.0029, 0.029, 0.29, 2.6], "900 K": [0.0024, 0.024, 0.24, 2.3]}, "c": {"300 K": [1.1e-05, 0.00011, 0.0011, 0.012], "600 K": [8.1e-06, 8.1e-05, 0.00081, 0.0075], "900 K": [2.8e-05, 5.7e-05, 0.00054, 0.005]}}, "undoped_seebeck_coefficient_microvolt_per_K": {"900 K": 761}, "undoped_seebeck_coefficient_with_scattering_by_density_of_states_microvolt_per_K": {"900 K": 844}, "undoped_seebeck_coefficient_by_axis_microvolt_per_K": {"a": {"900 K": 727}, "c": {"900 K": 909}}, "undoped_conductivity_over_relaxation_time_1e18_per_ohm_m_s": {"900 K": 0.00082}, "undoped_conductivity_over_relaxation_time_by_axis_1e18_per_ohm_m_s": {"a": {"900 K": 0.001}, "c": {"900 K": 0.00045}}, "undoped_carriers_of_each_sign_per_cm3": {"900 K": 5.1e+16}, "fermi_level_above_the_conduction_band_bottom_eV": {"300 K": [-0.17, -0.11, -0.05, 0.02], "600 K": [-0.4, -0.28, -0.16, -0.03], "900 K": [-0.63, -0.46, -0.28, -0.09]}, "conductivity_mass_in_electron_masses": {"300 K": [9.5, 9.5, 9.7, 12], "600 K": [15, 15, 15, 16], "900 K": [18, 18, 18, 18]}, "seebeck_mass_in_electron_masses": {"300 K": [6.2, 6.2, 6.2, 6.2], "600 K": [6.4, 6.4, 6.4, 6.4], "900 K": [6.1, 6.1, 6.1, 6.1]}, "highest_power_factor_over_relaxation_time_1e10_W_per_m_K2_s": {"300 K": 5.6, "600 K": 9.7, "900 K": 12}, "doping_at_that_power_factor_per_cm3": {"300 K": 8e+20, "600 K": 1e+21, "900 K": 1e+21}, "seebeck_coefficient_at_that_power_factor_microvolt_per_K": {"300 K": -167, "600 K": -234, "900 K": -278}, "gap_of_these_bands_eV": 1.54}, "structure": {"cell": {"a": 4.404, "c": 14.974}, "sites": [["Cs", "4e", 0, 0, 0.3445], ["U", "2a", 0, 0, 0], ["O", "4c", 0, 0.5, 0], ["O", "4e", 0, 0, 0.1284]], "relaxed_in": "r²SCAN", "starting_structure": "a calculated one from the Materials Project"}, "ground_state": {"method": "r²SCAN", "program": "dft", "energy_above_hull_meV_per_atom": 0, "magnetic_order": "none"}, "notes_on_the_results": {"notes": ["The undoped crystal's own electrons and holes change the coefficient by 10 μV/K or more up to 10¹⁸ per cm³ at 900 K, and the second set's often at heavier doping and lower temperature too. Those values hang on the gap, and on giving electrons and holes the same relaxation time. r²SCAN usually makes a gap too narrow. HSE06 gives these bands a gap of 3.00 eV.", "The electrons are so heavy that they may hop rather than move in bands, which the calculation assumes.", "The bands have a gap of 1.54 eV, against a gap of 2.06 eV without spin–orbit coupling. r²SCAN puts empty f bands too low and filled ones too high, so these results would be unreliable if the narrow f bands of U lay near a band edge, which this calculation doesn't tell.", "Within 0.3 eV of their bottom, the conduction bands have minima at the zone-boundary point k = (0.5, 0.5, 0) (one valley) and at the zone-boundary point k = (0.5, 0.5, 0) (one valley, 0.09 eV higher). Here k is in the reciprocal axes of the conventional cell. Valleys with a barrier of under 15 meV between them count as one.", "The electrons are so heavy that their band is probably the f band of U, so these values are unreliable.", "The undoped values hang on the gap, and the coefficient above all on the assumption that electrons and holes have the same relaxation time. At 900 K they hold only for a perfect crystal, since a real one's defects can outnumber so few carriers. At 900 K the coefficient can be tens of μV/K off, since the sums count no state over 18 kT from the Fermi level. At 300 and 600 K the gap is too wide for the sums to give them.", "The values without an axis are for grains of all orientations side by side. It can conduct under 5% as well along c as it does at best, so the coefficient there is of little use.", "The highest power factor is sought among the dopings of 10¹⁷ to 10²¹ per cm³ that give the coefficient the carriers' own sign, and leave the Fermi level within 0.5 eV of the gap. At 600 and 900 K it is still rising at one of those limits."]}, "run_times": {"this_property": ["r²SCAN+SOC single point with band energies, 2 runs (7 atoms, 75 k-points): 7 s (bands at 38 k-points) and 11 s (bands at 76 k-points) on 16 vCPUs (AMD EPYC).", "BoltzTraP2, band interpolation and Boltzmann transport (7 atoms, 7 bands, 74 irreducible k-points): 4 s on 4 vCPUs (Intel Xeon).", "BoltzTraP2, band interpolation and search for valleys (7 atoms, 7 bands, 74 irreducible k-points): 2 s on 4 vCPUs (Intel Xeon).", "Together these used 5.2 vCPU-minutes."]}}